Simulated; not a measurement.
{"formula": "ZnS2O6·6H2O", "space_group": "P-1", "property": "Bader charges", "method": {"name": "r²SCAN+rVV10, with Bader's analysis of the density", "program": "our DFT code", "known_error": "In our tests on over 100 crystals, our DFT code's and VASP's mean charges of an element differed by 0.01 e in the median, and by about 0.3 e at most, in perchlorates, where our DFT code's match a calculation with all the electrons."}, "notes": ["Sites are numbered by element in the order of the structure's list, and are given only where an element's atoms differ by 0.05 e or more.", "A Bader charge is not an oxidation state: in a salt it's usually smaller, and in an alloy it also counts how the atoms share the space.", "Our own script averages the atoms' charges, and gives any maximum of the density on a bond between two like atoms of a non-metal or metalloid to those atoms.", "The remaining notes are on the crystal's structure and ground state.", "In a crystal of molecules, the gap in r²SCAN+rVV10 was typically 35 to 45% narrower than by G₀W₀ in our tests."], "structure": {"cell": {"a": 6.299, "b": 6.761, "c": 6.663, "alpha": 101.69, "beta": 94.69, "gamma": 95.03}, "sites": [["Zn", "1a", 0, 0, 0], ["H", "2i", 0.075, 0.4121, 0.1732], ["H", "2i", 0.1919, 0.8467, 0.301], ["H", "2i", 0.1709, 0.6652, 0.8417], ["H", "2i", 0.193, 0.0797, 0.3963], ["H", "2i", 0.2977, 0.1402, 0.8044], ["H", "2i", 0.4017, 0.156, 0.0277], ["S", "2i", 0.5057, 0.5461, 0.3547], ["O", "2i", 0.0354, 0.6956, 0.8953], ["O", "2i", 0.123, 0.9679, 0.2899], ["O", "2i", 0.2919, 0.6023, 0.3065], ["O", "2i", 0.3031, 0.0695, 0.9183], ["O", "2i", 0.3248, 0.285, 0.6048], ["O", "2i", 0.4421, 0.6333, 0.7871]], "relaxed_in": "r²SCAN+rVV10", "starting_structure": "a calculated one from the Materials Project"}, "values": {"mean_charges_e": {"Zn": 1.47, "H": 0.64, "S": 3.31, "O": -1.31}, "charges_of_unlike_sites_e": {"O1": -1.25, "O2": -1.24, "O3": -1.38, "O4": -1.23, "O5": -1.39, "O6": -1.38}, "mean_basin_volumes_Å3": {"Zn": 8.6, "H": 1.9, "S": 5.6, "O": 18.2}}, "ground_state": {"method": "r²SCAN+rVV10", "program": "our DFT code", "energy_above_hull_meV_per_atom": 34, "magnetic_order": "none"}, "notes_on_the_results": {"notes": ["The basins leave out 6% of the cell, where the density is under 0.001 electrons per bohr³."]}, "run_times": {"this_property": ["Our DFT code, r²SCAN+rVV10 single point with Bader charges (27 atoms, 144 k-points): 22 s on 16 vCPUs (Intel Xeon)."]}}